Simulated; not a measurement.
{"formula": "Y2PdGa", "space_group": "Amm2", "property": "relaxed structure and formation energy", "method": {"name": "r²SCAN", "program": "dft", "known_error": "On alloys and other crystals with few anions or none in our tests, it missed measured formation enthalpies by 0.05 eV per atom and volumes by 1.5% on average. Its competing phases and elements may have used any of our builds. Put on one zero, their energies agreed within 0.13 meV per atom in nine of ten, but about one magnetic run in fifty ended in another state."}, "notes": ["A learned potential took the relaxation's first steps, and DFT finished it. No distortion of lower symmetry was looked for, except any that an order of spins or orbitals brings, so the crystal may be unstable against one.", "The hull is built from a list of measured and predicted phases of these elements, in the same method. Most of those were relaxed by a learned potential and then loosely by DFT, which in a few left the potential's cell as it was.", "In our tests the cohesive energies of 22 transition metals missed by 0.4 eV per atom on average, and a compound carries its elements' errors in proportion.", "The states at the Fermi level are averaged over about 0.1 eV.", "A label such as Y1 counts that element's sites, in the structure's order.", "The formation energy is relative to hcp Y (ferromagnetic in r²SCAN, unlike the real metal; the moments lower that metal by about 40 meV per Y atom), fcc Pd (ferromagnetic in r²SCAN, unlike the real metal; the moments lower that metal by about 10 meV per Pd atom) and α-Ga."], "structure": {"cell": {"a": 4.469, "b": 3.745, "c": 11.031}, "sites": [["Y", "2a", 0, 0, 0], ["Y", "2b", 0.5, 0, 0.2809], ["Pd", "2a", 0, 0, 0.7136], ["Ga", "2b", 0.5, 0, 0.5618]], "relaxed_in": "r²SCAN", "before_relaxation": {"source": "a calculated one from the Open Quantum Materials Database", "space_group": "Amm2", "cell": {"a": 4.377, "b": 3.873, "c": 10.958}, "sites": [["Y", "2a", 0, 0, 0], ["Y", "2b", 0.5, 0, 0.2864], ["Pd", "2a", 0, 0, 0.7186], ["Ga", "2b", 0.5, 0, 0.5666]]}}, "values": {"formation_energy_eV_per_atom": -0.796, "energy_above_hull_meV_per_atom": 46, "cohesive_energy_eV_per_atom": 4.59, "band_gap_eV": 0.0, "states_at_fermi_level_per_eV_per_atom": 0.67, "unenhanced_sommerfeld_coefficient_mJ_per_K2_per_mol_of_atoms": 1.57, "density_g_per_cm3": 6.37, "volume_Å3_per_atom": 23.08, "magnetic_order": "none", "dimensions_of_bonding": 3, "is_polar": true, "nearest_neighbours_Å": {"Pd–Ga": 2.79, "Y–Ga": 2.99, "Y–Pd": 3.01}, "neighbours": {"Y1": "4 Ga at 2.99 Å, 3 Pd (2 at 3.01 and 1 at 3.16 Å) and 8 Y (2 at 3.74, 4 at 3.79 and 2 at 3.82 Å)", "Y2": "4 Pd at 3.01 Å, 3 Ga (2 at 3.06 and 1 at 3.10 Å) and 8 Y (2 at 3.74, 4 at 3.79 and 2 at 3.82 Å)", "Pd": "2 Ga at 2.79 Å and 7 Y (6 at 3.01 and 1 at 3.16 Å)", "Ga": "2 Pd at 2.79 Å and 7 Y (4 at 2.99, 2 at 3.06 and 1 at 3.10 Å)"}, "shortest_distances_of_other_pairs_Å": {"Pd–Pd": 3.74, "Ga–Ga": 3.74}, "lowest_mixture_of_other_formulas": [{"formula": "YGa", "space_group": "Cmcm", "share_of_atoms": 0.5, "formation_energy_eV_per_atom": -0.764, "structure_is_from": "the Materials Project"}, {"formula": "YPd", "space_group": "Cmcm", "share_of_atoms": 0.5, "formation_energy_eV_per_atom": -0.921, "structure_is_from": "the Materials Project"}], "energy_above_that_mixture_meV_per_atom": 46}, "notes_on_the_results": {"notes": ["Another structure of this formula, one from Alexandria in space group P2_1/m, is level with the crystal, and has nearly the same volume.", "No lower state came from starting with parallel or opposed spins."]}, "run_times": {"relaxation_and_ground_state": ["The learned potential PET-MAD, first guess at the structure, which DFT may not use (4 atoms): 9 s on 4 vCPUs (AMD EPYC).", "r²SCAN single point, 16 runs: from 7 s (4 atoms, 320 k-points, light settings) to 29 s (8 atoms, 192 k-points, spin-polarised, light settings) on 4 vCPUs (AMD EPYC), summing to 4.2 min.", "r²SCAN relaxation (4 atoms, 420 k-points, 5 steps): 16 s on 4 vCPUs (AMD EPYC).", "r²SCAN relaxation (4 atoms, 2,160 k-points, 7 steps): 25 s on 16 vCPUs (AMD EPYC).", "r²SCAN single point with band energies (4 atoms, 480 k-points, bands at 369 k-points): 19 s on 4 vCPUs (AMD EPYC).", "Together these used 26 vCPU-minutes."]}}